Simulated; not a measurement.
{"formula": "SrSn4Te5", "space_group": "Immm", "property": "Mössbauer parameters", "of": {"nucleus": "119Sn"}, "method": {"name": "r²SCAN+rVV10", "program": "dft", "known_error": "In our tests its isomer shifts missed 27 measured ones by 0.12 mm/s on average, and its splittings were typically a quarter off, and too large for tin(II)."}, "notes": ["The parameters are for atoms at rest. Velocities are for the γ ray of 23.87 keV. The splitting has the sign of eQVzz, for the excited level's tabulated quadrupole moment Q of −132 mb (Stone, IAEA, INDC(NDS)-0833, 2021). A site's number counts its element's sites in the structure's order.", "The isomer shift is against CaSnO₃ or SnO₂, from the density at the nucleus by a straight line that is fitted to the measured shifts of 27 sites. How well it ranks similar crystals hasn't been tested.", "Spin–orbit coupling is left out, which can move the gradients at and beside Sn and Te. In our tests it moved some heavy elements' by next to nothing, and Bi's in Bi₂Se₃ by over half.", "The remaining notes are on the crystal's structure and ground state.", "The ground state's two gaps alone don't show whether spin–orbit coupling has inverted the bands.", "Without spin–orbit coupling, a narrow gap in r²SCAN+rVV10 of a compound of Sb, Te, Hg or Tl can be too wide as well as too narrow.", "With spin–orbit coupling a gap in r²SCAN+rVV10 is usually too narrow, unless the bands are inverted, so it needn't be nearer the real one than the gap without."], "values": {"sites": {"Sn1": {"isomer_shift_mm_per_s": 3.62, "quadrupole_splitting_mm_per_s": 0.12, "Vzz_1e21_V_per_m2": -1.35, "asymmetry": 0.61, "Vzz_axis": "along b (towards a neighbouring Te)"}, "Sn2": {"isomer_shift_mm_per_s": 3.56, "quadrupole_splitting_mm_per_s": -0.06, "Vzz_1e21_V_per_m2": 0.7, "asymmetry": 0.38, "Vzz_axis": "along b (towards a neighbouring Te)"}}, "mean_isomer_shift_mm_per_s": 3.59}, "structure": {"cell": {"a": 4.526, "b": 6.401, "c": 22.737}, "sites": [["Sr", "2a", 0, 0, 0], ["Sn", "4i", 0, 0, 0.2024], ["Sn", "4i", 0, 0, 0.3989], ["Te", "2d", 0.5, 0, 0.5], ["Te", "4j", 0.5, 0, 0.1054], ["Te", "4j", 0.5, 0, 0.3013]], "relaxed_in": "r²SCAN+rVV10", "starting_structure": "a calculated one from the Alexandria database"}, "ground_state": {"method": "r²SCAN+rVV10", "program": "dft", "energy_above_hull_meV_per_atom": 28, "magnetic_order": "none"}, "notes_on_the_results": {"notes": ["By Löwdin's projections, Sn1's valence shell holds 1.90 s and 1.89 p electrons, of which the p orbital along the axis of Vzz holds 0.64 electrons, and the two across it 0.62 each on average; Sn2's valence shell holds 1.89 s and 1.91 p electrons, of which the p orbital along the axis of Vzz holds 0.63 electrons, and the two across it 0.64 each on average. These counts move charge from anions to cations, so they compare only between sites with like neighbours, and to about 0.03 electron. In our tests an imbalance of under 0.2 electron followed the gradient poorly. In a few test crystals an s electron was worth about +3.6 mm/s of shift, and a p electron −0.4."]}, "run_times": {"this_property": ["r²SCAN+rVV10 single point with electric field gradients (10 atoms, 120 k-points): 61 s on 4 vCPUs (Intel Xeon).", "r²SCAN+rVV10 single point (10 atoms, 120 k-points): 28 s on 4 vCPUs (AMD EPYC).", "Together these used 5.9 vCPU-minutes."]}}